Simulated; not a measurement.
{"formula": "Sc2ZrSn", "space_group": "P4/mmm", "property": "a calculation that gave no result", "of": {"calculation": "magnetocrystalline anisotropy", "settings": {"functional": "r2SCAN", "self-consistent": false}}, "method": {"name": "magnetocrystalline anisotropy, for the crystal as relaxed in r²SCAN", "program": "dft"}, "notes": ["The remaining notes are on the crystal's structure and ground state.", "r²SCAN can give a metal moments that are too large, or that the real one lacks, and can choose the wrong order."], "structure": {"cell": {"a": 4.513, "c": 4.471}, "sites": [["Sc", "2e", 0, 0.5, 0.5], ["Zr", "1a", 0, 0, 0], ["Sn", "1c", 0.5, 0.5, 0]], "relaxed_in": "r²SCAN", "starting_structure": "a calculated one from the Alexandria database"}, "ground_state": {"method": "r²SCAN", "program": "dft", "energy_above_hull_meV_per_atom": 86, "magnetic_order": "ferromagnetic"}, "notes_on_the_results": {"notes": ["The anisotropy is not settled, since the spins' response to spin–orbit coupling could not be solved."]}, "run_times": {"this_calculation": ["r²SCAN single point with force-theorem magnetic anisotropy, stopped by an error (4 atoms, 432 k-points, spin-polarised): 13 s on 16 vCPUs (AMD EPYC)."]}}